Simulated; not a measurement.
{"formula": "Ba(SCN)Cl", "space_group": "P2_1/m", "property": "Seebeck coefficient against doping and temperature", "of": {"carriers": "electrons"}, "method": {"name": "Boltzmann equation at a constant relaxation time, on r²SCAN's bands with spin–orbit coupling", "program": "The DFT code and BoltzTraP2 26.3.1", "known_error": "In our only tests with gaps over 1 eV in r²SCAN, on three oxides and TiCoSb, whose gaps reach 2.2 eV, it fell short of all 14 measured coefficients, typically by a third. Our checks add no k-points between the lines that a note describes, so a value can occasionally be off by several times what they show, above all where many bands cross near an edge, as in a supercell."}, "notes": ["Each mass is that of one parabolic band with as many electrons and the same conductivity or Seebeck coefficient.", "The values without an axis are for grains of all orientations side by side. In so low a symmetry the axes are the conductivity's principal ones, which are found anew at each doping and temperature.", "While one sign of carrier conducts, the coefficient depends on how the relaxation time changes with energy, and not on its length. The second set of values has scattering in proportion to the density of states, which in doped crystals missed measurements by more, nearly always falling short, and sometimes had the wrong sign.", "Doping only moves the Fermi level in the static crystal's bands, which is crude at 10²¹ per cm³. Phonon drag and polarons are left out, and whether the crystal can be so doped or so heated isn't calculated.", "The remaining notes are on the crystal's structure and ground state.", "The gap in r²SCAN is typically 20 to 30% too narrow, by our tests."], "caution": "Some of these results are doubtful; see the notes after them.", "structure": {"cell": {"a": 5.885, "b": 4.647, "c": 8.723, "beta": 99.24}, "sites": [["Ba", "2e", 0.2101, 0.25, 0.3007], ["C", "2e", 0.3965, 0.25, 0.8461], ["N", "2e", 0.5806, 0.25, 0.8102], ["S", "2e", 0.1413, 0.25, 0.8959], ["Cl", "2e", 0.7472, 0.25, 0.4494]], "relaxed_in": "r²SCAN", "starting_structure": "a measured one from the Crystallography Open Database"}, "values": {"net_doping_per_cm3": [1e+18, 1e+19, 1e+20, 1e+21], "seebeck_coefficient_microvolt_per_K": {"300 K": [-608, -411, -224, -84], "600 K": [-716, -518, -323, -145], "900 K": [-771, -573, -376, -187]}, "seebeck_coefficient_with_scattering_by_density_of_states_microvolt_per_K": {"300 K": [-533, -336, -148, -17], "600 K": [-636, -438, -243, -73], "900 K": [-701, -502, -306, -123]}, "seebeck_coefficient_by_axis_microvolt_per_K": {"best conducting": {"300 K": [-619, -422, -235, -87], "600 K": [-723, -525, -329, -148], "900 K": [-777, -579, -382, -192]}, "second": {"300 K": [-603, -406, -218, -86], "600 K": [-715, -517, -322, -148], "900 K": [-770, -572, -375, -186]}, "third": {"300 K": [-590, -393, -205, -66], "600 K": [-694, -495, -300, -125], "900 K": [-747, -549, -352, -163]}}, "conductivity_over_relaxation_time_1e18_per_ohm_m_s": {"300 K": [0.019, 0.19, 1.9, 13], "600 K": [0.013, 0.13, 1.3, 10], "900 K": [0.0095, 0.095, 0.93, 8.1]}, "conductivity_over_relaxation_time_by_axis_1e18_per_ohm_m_s": {"best conducting": {"300 K": [0.028, 0.28, 2.8, 22], "600 K": [0.021, 0.2, 2.0, 17], "900 K": [0.015, 0.15, 1.5, 13]}, "second": {"300 K": [0.02, 0.2, 1.9, 13], "600 K": [0.013, 0.13, 1.3, 10], "900 K": [0.0095, 0.095, 0.94, 8.1]}, "third": {"300 K": [0.0098, 0.097, 0.89, 5.1], "600 K": [0.0055, 0.055, 0.52, 3.8], "900 K": [0.0036, 0.036, 0.35, 2.8]}}, "fermi_level_above_the_conduction_band_bottom_eV": {"300 K": [-0.12, -0.06, 0.01, 0.11], "600 K": [-0.31, -0.19, -0.07, 0.08], "900 K": [-0.53, -0.35, -0.17, 0.03]}, "conductivity_mass_in_electron_masses": {"300 K": [1.4, 1.5, 1.5, 2.1], "600 K": [2.2, 2.2, 2.2, 2.8], "900 K": [3.0, 3.0, 3.0, 3.5]}, "seebeck_mass_in_electron_masses": {"300 K": [2.4, 2.5, 2.5, 2.9], "600 K": [2.8, 2.8, 2.8, 2.9], "900 K": [2.9, 2.9, 2.9, 2.8]}, "highest_power_factor_over_relaxation_time_1e10_W_per_m_K2_s": {"300 K": 11, "600 K": 22, "900 K": 28}, "doping_at_that_power_factor_per_cm3": {"300 K": 4e+20, "600 K": 7e+20, "900 K": 1e+21}, "seebeck_coefficient_at_that_power_factor_microvolt_per_K": {"300 K": -137, "600 K": -172, "900 K": -187}, "gap_of_these_bands_eV": 4.49}, "ground_state": {"method": "r²SCAN", "program": "dft", "energy_above_hull_meV_per_atom": 80, "magnetic_order": "none"}, "notes_on_the_results": {"notes": ["The bands have a gap of 4.49 eV, against a gap of 4.50 eV without spin–orbit coupling.", "Within 0.3 eV of their bottom, the conduction bands have minima at a point near k = (0, 0.24, 0) (2 valleys), at the zone-boundary point k = (0.5, 0, 0) (one valley, 0.14 eV higher) and at a point near k = (0.15, 0, −0.5) (2 valleys, 0.23 eV higher). Here k is in the reciprocal axes of the conventional cell. Valleys with a barrier of under 15 meV between them count as one. Where two bands cross, the interpolation can make the crossing look like a valley.", "The sums count the calculated bands' states within 1.2 eV of the band edges, with BoltzTraP2's limit on the Fermi function's argument (fd._FD_XMAX) set to 60. For the second set, our script finds the mean squared velocity at each energy in bins of 0.005 meV, on up to eight randomly shifted k-meshes.", "BoltzTraP2 interpolated the bands from 2,346 k-points that symmetry leaves distinct, and misses further points near the edges by about 1 meV. The crystal's lattice planes lie up to 8.6 Å apart, so each k-point near a band edge was put on a line of 16 across the zone, at right angles to those planes. As a check, the sums were repeated with lines of half as many, and with a Fourier series that is smoother from one line to the next, each time with other random shifts. That changes the given tables of Seebeck coefficients and conductivities by 2% or less, with a coefficient's size taken as at least 86 μV/K and at most 500.", "The highest power factor is sought among the dopings of 10¹⁷ to 10²¹ per cm³ that give the coefficient the carriers' own sign, and leave the Fermi level within 0.5 eV of the gap. At 900 K it is still rising at one of those limits."]}, "run_times": {"this_property": ["r²SCAN+SOC single point with band energies, 2 runs (10 atoms, 36 k-points): 11 s (bands at 53 k-points) and 33 s (bands at 239 k-points) on 16 vCPUs (Intel Xeon).", "r²SCAN+SOC single point with band energies, 9 runs (10 atoms, 36 k-points): from 35 s (bands at 233 k-points) to 89 s (bands at 234 k-points) on 16 vCPUs (Intel Xeon), summing to 9.9 min.", "BoltzTraP2, band interpolation and Boltzmann transport, 3 runs (10 atoms, 10 bands): from 38 s (1,178 irreducible k-points) to 67 s (2,346 irreducible k-points) on 4 vCPUs (AMD EPYC), summing to 2.6 min.", "BoltzTraP2, band interpolation and search for valleys (10 atoms, 10 bands, 252 irreducible k-points): 3 s on 4 vCPUs (AMD EPYC).", "Together these used 3.0 vCPU-hours."]}}